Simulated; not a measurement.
{"series": "Ru(PhEt)(chd)* + O* → Ru(cyclo[C(CHCH3)CHCHCHCHCH])(chd)* + OH* (PhEt is ethylbenzene, C8H10) (chd is 1,3-cyclohexadiene, C6H8) on Ru(0001)", "what_changes": "the layer that covers the face", "about": "These values are gathered from the members' own records, and the series may have further members that aren't given here. A pair of members is compared in the methods that have both. The methods disagree on it if two put it in opposite orders, each by more than any stated margin, and it's otherwise too close to tell if one is within that margin. Signs are counted likewise. A percentage is null where the mean size is within the margin. Agreement between methods doesn't show that they're right.", "quantities": [{"quantity": "the top above the reactants, in eV", "methods_and_checks": ["Plane-wave PAW DFT. rev-vdW-DF2 made the structures and vibrations, from starts that learned potentials proposed, and r²SCAN+rVV10, optB88-vdW and RPBE are single points on those structures. optB88-vdW is close kin to rev-vdW-DF2, so their agreement shows little. RPBE has no dispersion, so it binds large fragments too weakly, to the slab and to each other. A star marks what is adsorbed. Energies are electronic, with no zero-point energy unless they say so. PET-MAD ran with D3 dispersion. A covered cell keeps its whole layer, and no barrier to getting through that is counted. Against 15 barriers of small molecules on Ru, Rh, Ir and NiAl, derived from measurements (three are those of functionals that match molecular beams, one of them RPBE), the mean absolute error was 0.41 eV (46% of the mean size) in rev-vdW-DF2, 0.50 (55%) in r²SCAN+rVV10, 0.35 (39%) in optB88-vdW and 0.16 (18%) in RPBE. On average rev-vdW-DF2 put the 7 from the gas 0.56 eV (77%) too low, the 5 splittings on the surface 0.29 eV (31%) too low and the 3 recombinations 0.28 eV (22%) too high. In rev-vdW-DF2, 29 differences between them of over 0.2 eV (0.87 on average) were 58% off, and 86% had the right sign. So rev-vdW-DF2 missed our pass mark (0.2 eV and 25%, with differences under 50% off and 85% right in sign). RPBE met it. Trends between faces are barely tested. No measured case had a halogen, a precursor or a large ligand, or was on Mo or a silicide. That check is of clean faces. Among spectators only two values were checked, water's binding among O on Ru and CO's barrier to burning among O on Rh (with 0.44 of a layer, against the measured 0.5), and the mean absolute error was 0.18 eV (20% of the mean size) in rev-vdW-DF2, 0.33 (37%) in r²SCAN+rVV10, 0.18 (21%) in optB88-vdW and 0.27 (30%) in RPBE. These are too few for a pass."], "members": [{"member": "none", "rev-vdW-DF2": 1.38, "r²SCAN+rVV10": 1.51, "optB88-vdW": 1.46, "RPBE": 1.55}, {"member": "O*, 8 in the cell, or 5.0 a nm²", "rev-vdW-DF2": 1.48, "r²SCAN+rVV10": 1.59, "optB88-vdW": 1.47, "RPBE": 1.44}, {"member": "O*, 12 in the cell, or 7.5 a nm²", "rev-vdW-DF2": 1.56, "r²SCAN+rVV10": 1.83, "optB88-vdW": 1.29, "RPBE": 0.56}], "agreement": {"margin": 0.05, "all methods but RPBE": {"on_each_member's_sign": {"agree": 3, "disagree": 0}, "on_each_pair's_order": {"agree": 0, "disagree": 2, "too_close_to_tell": 1}}, "all methods": {"on_each_member's_sign": {"agree": 3, "disagree": 0}, "on_each_pair's_order": {"agree": 0, "disagree": 3}}, "r²SCAN+rVV10 against rev-vdW-DF2": {"on_each_member's_sign": {"agree": 3, "disagree": 0}, "on_each_pair's_order": {"agree": 3, "disagree": 0}, "mean_difference": 0.17, "mean_absolute_difference_as_percent_of_the_mean_size": 11.5, "mean_absolute_difference_in_changes_between_members_as_percent_of_their_mean_size": 88.9}, "optB88-vdW against rev-vdW-DF2": {"on_each_member's_sign": {"agree": 3, "disagree": 0}, "on_each_pair's_order": {"agree": 0, "disagree": 2, "too_close_to_tell": 1}, "mean_difference": -0.0667, "mean_absolute_difference_as_percent_of_the_mean_size": 8.1, "mean_absolute_difference_in_changes_between_members_as_percent_of_their_mean_size": 194.4}, "RPBE against rev-vdW-DF2": {"on_each_member's_sign": {"agree": 3, "disagree": 0}, "on_each_pair's_order": {"agree": 0, "disagree": 3}, "mean_difference": -0.29, "mean_absolute_difference_as_percent_of_the_mean_size": 27.4, "mean_absolute_difference_in_changes_between_members_as_percent_of_their_mean_size": 650.0}}}]}